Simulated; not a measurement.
{"material": "amorphous Pb₂₆Al₁₇Bi₁₂Te₄₅ oxide", "nominal_atomic_percent": {"Al": 6.55, "Bi": 4.62, "O": 61.46, "Pb": 10.02, "Te": 17.34}, "how_its_cells_were_made": "The learned potential PET-MAD-S 1.6 cooled 6 melts of about 100 atoms (starting temperature 3200 to 3500 K) at 71 to 77 K/ps, with its pressure corrected to DFT's, to 45% of their starting temperature, and then to 300 K in a few ps. VASP, in r²SCAN+rVV10 without spin, then relaxed each glass's atoms and volume at 0 K. Springs kept the hot anions from pairing. So fast a quench leaves more disorder than a real glass has, and the composition may really crystallise or unmix.", "cell": "Number 1 of 6. One cell's values scatter about the glass's.", "atoms_in_the_cell": {"Al": 7, "Bi": 5, "O": 62, "Pb": 10, "Te": 17}, "structure": {"method": "A learned potential's quench, last relaxed in r²SCAN+rVV10 by our DFT code.", "cubic_cell_side_angstrom": 11.986, "positions_angstrom": {"Al": [[10.85, 2.48, 4.23], [0.24, 5.76, 9.34], [7.51, 6.45, 0.55], [11.44, 8.86, 10.36], [4.86, 8.99, 8.51], [1.86, 8.17, 8.92], [6.33, 10.35, 11.12]], "Bi": [[7.82, 7.82, 9.63], [5.63, 4.38, 2.6], [5.69, 7.33, 4.52], [8.23, 0.04, 5.98], [2.52, 3.13, 9.93]], "O": [[9.74, 3.85, 4.25], [2.9, 3.68, 11.92], [0.54, 5.61, 2.89], [11.75, 2.25, 5.73], [10.93, 8.74, 2.94], [6.51, 2.22, 9.06], [0.88, 7.0, 8.07], [8.72, 5.62, 6.17], [11.32, 4.77, 8.14], [5.25, 0.17, 2.9], [2.71, 1.24, 2.1], [4.41, 10.09, 7.18], [5.23, 10.16, 9.78], [10.43, 8.57, 11.84], [10.39, 0.29, 7.42], [2.46, 0.18, 7.61], [2.35, 4.95, 5.75], [8.47, 8.08, 4.28], [9.79, 1.11, 4.04], [3.53, 11.93, 5.03], [4.89, 9.0, 3.25], [2.59, 11.67, 10.49], [2.83, 4.0, 2.67], [11.53, 4.64, 10.81], [1.52, 9.85, 8.41], [9.84, 11.87, 1.58], [11.06, 6.98, 10.06], [7.51, 11.72, 8.24], [6.29, 8.07, 8.22], [7.44, 5.16, 3.75], [8.91, 9.99, 6.34], [3.56, 7.9, 8.97], [2.35, 6.09, 1.08], [1.73, 8.34, 2.28], [6.58, 4.99, 0.89], [6.57, 7.24, 11.17], [5.75, 10.04, 0.75], [10.49, 9.56, 8.99], [0.13, 2.36, 3.04], [1.2, 8.25, 10.55], [0.77, 10.59, 1.81], [8.88, 5.94, 11.28], [7.9, 9.71, 10.65], [8.07, 11.19, 3.65], [4.4, 1.77, 10.61], [5.3, 2.34, 1.17], [0.95, 7.74, 4.57], [6.57, 0.12, 10.78], [7.08, 1.79, 4.19], [10.4, 7.79, 6.36], [0.5, 2.06, 10.72], [9.84, 2.57, 9.73], [6.04, 11.93, 5.84], [4.84, 6.37, 2.86], [9.12, 6.87, 1.51], [9.43, 2.84, 7.06], [6.87, 7.73, 1.76], [0.18, 10.57, 10.82], [1.93, 5.22, 9.76], [3.85, 7.37, 5.78], [5.25, 5.1, 5.52], [4.67, 4.28, 9.84]], "Pb": [[8.91, 9.42, 1.9], [2.11, 2.43, 4.16], [9.29, 11.4, 9.84], [0.06, 5.9, 6.23], [11.25, 9.89, 6.94], [9.13, 4.61, 8.52], [3.78, 6.27, 10.83], [2.15, 9.78, 0.01], [0.09, 0.65, 1.32], [10.1, 6.5, 3.54]], "Te": [[8.56, 8.09, 6.14], [2.88, 10.8, 6.38], [5.13, 8.37, 1.5], [10.51, 6.64, 0.0], [10.91, 2.94, 11.21], [5.86, 0.29, 9.0], [8.51, 0.73, 2.68], [0.59, 9.47, 3.4], [1.17, 11.54, 9.35], [2.05, 6.67, 3.3], [3.84, 5.67, 6.63], [5.81, 3.01, 10.7], [11.08, 2.05, 7.5], [1.65, 4.35, 1.26], [5.29, 1.11, 4.59], [8.09, 4.13, 5.19], [4.32, 0.77, 1.28]]}}, "density": {"method": "The volume that VASP's r²SCAN+rVV10 gave after the learned potential's quench.", "known_error": "It was 4% from the measured density (root mean square) in 45 oxide glasses and dense films.", "g_per_cm3": 6.24}, "thermal_conductivity": {"method": "Calculated by the harmonic theory of Allen and Feldman, in r²SCAN+rVV10 without spin, by our plane-wave PAW DFT code. That relaxed the cell's atoms again at its volume, to 0.003 eV/Å, and found its force constants by perturbation theory, at 500 eV and Γ. They were interpolated to 4×4×4 wavevectors, with the long-ranged forces of the Born charges. A mode's diffusivity sums its couplings to the others by the heat flux, and we gave that sum's delta function a Gaussian's standard deviation of 0.89 meV, which is four spacings of the lower half of the modes. The modes have Bose–Einstein statistics, and the structure is frozen at every temperature. Anharmonicity, the long free paths of sound waves, any electrons' heat and a film's interfaces are left out.", "known_error": "It usually reads low, and it failed its check on films. For about 55 bulk oxide glasses at room temperature, it gave a median 0.8 of the measured value, and 0.65 to 1.1 for eight in ten. About a quarter of those were measured as diffusivities, which we multiplied by our own heat capacities. For 19 oxide and nitride films the median was 0.8 too, but that range was 0.5 to 1.6, and it predicted the changes between one laboratory's films no better than assuming none. In–Zn and In–Ga–Zn oxides read 0.45 to 0.75, and no oxide of Hf or Zr could be checked. Other temperatures are nearly unchecked, and the cold values can be much lower still, as Si₃N₄'s was at 100 K.", "at_300_k_w_per_m_k": 0.372, "along_x_y_and_z_at_300_k_w_per_m_k": [0.388, 0.361, 0.366], "by_temperature_w_per_m_k": {"100 K": 0.223, "150 K": 0.282, "200 K": 0.322, "250 K": 0.351, "300 K": 0.372, "400 K": 0.398, "500 K": 0.412, "600 K": 0.421}}, "dielectric_response": {"method": "Perturbation theory in r²SCAN+rVV10 by our DFT code, on a shifted 2×2×2 mesh, with the ions' part from the harmonic modes at Γ. One soft mode can dominate that part in a cell.", "known_error": "These weren't themselves checked against measurements. In 356 oxide cells both constants were a median 2% above those of a method in VASP, whose static constant erred by about 25% against measured oxides. That one was 1.6 to 1.8 times too high for five of nine films with much La or Zr, and only 0.4 to 0.6 of the four highest measured constants, those of Nb₂O₅, SrTa₂O₆, LaLuO₃ and a bismuth borate.", "electronic_dielectric_constant": 4.2, "static_dielectric_constant": 17.6, "mean_born_charges_e": {"Al": 2.93, "Bi": 3.76, "O": -2.12, "Pb": 3.1, "Te": 3.59}}, "run_times": ["r²SCAN+rVV10 relaxation, perturbation theory with a field and Allen–Feldman sums in our DFT code (101 atoms): 970 s on 16 vCPUs (AMD EPYC)."]}